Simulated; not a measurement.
{"formula": "GdYO3", "space_group": "Pnma", "property": "infrared spectrum", "method": {"name": "r²SCAN, from the harmonic vibrations at Γ and the Born charges, with those charges from Berry phases, and with the electronic permittivity in HSE06", "program": "dft", "known_error": "In our tests of r²SCAN on 200 measured infrared and Raman lines of 41 crystals, half of the frequencies were within 1.6% and nine in ten within 7%, soft ones worst, but no intensity was compared with a measurement; none of those tests was on a magnet."}, "notes": ["By symmetry, the optical modes are 7Ag + 5B1g + 7B2g + 5B3g, seen in Raman spectra alone; 9B1u + 7B2u + 9B3u, seen in infrared spectra alone; and 8Au, seen in neither.", "Only a few kinds of bond are examined in naming a mode's motion, so it may also stretch others.", "The lines are at their harmonic, transverse frequencies, and a negative one is imaginary. Stability away from Γ wasn't calculated. Intensities are areas, averaged over directions and for a mole of the formula as it's written. A relative one has the largest as 100, and is null where symmetry forbids the line. Brackets give the direction of the field that is absorbed. Only the main shares of the kinetic energy are given.", "The remaining notes are on the crystal's structure and ground state.", "The gap in r²SCAN is typically 20 to 30% too narrow, by our tests.", "r²SCAN can choose the wrong magnetic order, or give one to a crystal that really has none."], "caution": "Some of these results are doubtful; see the notes after them.", "structure": {"cell": {"a": 5.936, "b": 8.649, "c": 5.686}, "sites": [["Y", "4c", 0.0511, 0.25, 0.4764], ["Gd", "4a", 0, 0, 0], ["O", "4c", 0.4067, 0.25, 0.6604], ["O", "8d", 0.1904, 0.588, 0.6875]], "relaxed_in": "r²SCAN", "starting_structure": "a guess, made by putting other elements into a known structure and scaling its cell"}, "values": {"infrared_active_lines": 25, "strongest_line_cm-1": null, "as_calculated_for_the_unstable_structure": {"strongest_line_cm-1": 316, "its_intensity_km_per_mol": 605, "total_intensity_km_per_mol": 4580, "highest_polar_longitudinal_frequency_cm-1": 662, "lines": [{"frequency_cm-1": -111, "symmetry": "B2u (∥ b)", "relative_intensity": 45, "raman_active": false, "kinetic_energy": "O 84%", "motion": "stretches Y–O"}, {"frequency_cm-1": -37, "symmetry": "Au", "relative_intensity": null, "raman_active": false, "kinetic_energy": "O 88%", "motion": "stretches Y–O"}, {"frequency_cm-1": 28, "symmetry": "B3u (∥ a)", "relative_intensity": 14, "raman_active": false, "kinetic_energy": "Gd 40%, Y 34%, O 25%"}, {"frequency_cm-1": 73, "symmetry": "B3g", "relative_intensity": null, "raman_active": true, "kinetic_energy": "Y 58%, O 42%", "motion": "stretches Y–O"}, {"frequency_cm-1": 78, "symmetry": "Au", "relative_intensity": null, "raman_active": false, "kinetic_energy": "Gd 98%"}, {"frequency_cm-1": 85, "symmetry": "B1u (∥ c)", "relative_intensity": 18, "raman_active": false, "kinetic_energy": "Gd 48%, Y 39%"}, {"frequency_cm-1": 89, "symmetry": "B1g", "relative_intensity": null, "raman_active": true, "kinetic_energy": "O 78%, Y 22%"}, {"frequency_cm-1": 98, "symmetry": "Ag", "relative_intensity": null, "raman_active": true, "kinetic_energy": "Y 54%, O 46%", "motion": "stretches Y–O"}, {"frequency_cm-1": 103, "symmetry": "B2u (∥ b)", "relative_intensity": 0, "raman_active": false, "kinetic_energy": "Gd 81%"}, {"frequency_cm-1": 122, "symmetry": "B1u (∥ c)", "relative_intensity": 3, "raman_active": false, "kinetic_energy": "Gd 90%"}, {"frequency_cm-1": 126, "symmetry": "B2u (∥ b)", "relative_intensity": 17, "raman_active": false, "kinetic_energy": "Gd 81%"}, {"frequency_cm-1": 129, "symmetry": "Au", "relative_intensity": null, "raman_active": false, "kinetic_energy": "Gd 75%, O 17%"}, {"frequency_cm-1": 137, "symmetry": "Ag", "relative_intensity": null, "raman_active": true, "kinetic_energy": "Y 79%, O 21%"}, {"frequency_cm-1": 141, "symmetry": "B2g", "relative_intensity": null, "raman_active": true, "kinetic_energy": "Y 94%"}, {"frequency_cm-1": 145, "symmetry": "B3u (∥ a)", "relative_intensity": 17, "raman_active": false, "kinetic_energy": "Gd 47%, O 33%, Y 20%"}, {"frequency_cm-1": 152, "symmetry": "B3u (∥ a)", "relative_intensity": 0, "raman_active": false, "kinetic_energy": "Gd 67%, Y 28%"}, {"frequency_cm-1": 154, "symmetry": "B1u (∥ c)", "relative_intensity": 34, "raman_active": false, "kinetic_energy": "Y 45%, Gd 29%, O 26%", "motion": "stretches Y–O"}, {"frequency_cm-1": 158, "symmetry": "Au", "relative_intensity": null, "raman_active": false, "kinetic_energy": "Y 81%, Gd 17%"}, {"frequency_cm-1": 174, "symmetry": "B1g", "relative_intensity": null, "raman_active": true, "kinetic_energy": "Y 65%, O 35%"}, {"frequency_cm-1": 175, "symmetry": "Au", "relative_intensity": null, "raman_active": false, "kinetic_energy": "Gd 88%"}, {"frequency_cm-1": 183, "symmetry": "B3u (∥ a)", "relative_intensity": 30, "raman_active": false, "kinetic_energy": "Gd 52%, O 35%"}, {"frequency_cm-1": 196, "symmetry": "B2g", "relative_intensity": null, "raman_active": true, "kinetic_energy": "Y 85%", "motion": "stretches Y–O"}, {"frequency_cm-1": 200, "symmetry": "B1u (∥ c)", "relative_intensity": 42, "raman_active": false, "kinetic_energy": "Gd 43%, O 41%, Y 15%"}, {"frequency_cm-1": 223, "symmetry": "B2u (∥ b)", "relative_intensity": 12, "raman_active": false, "kinetic_energy": "Gd 72%, Y 20%"}, {"frequency_cm-1": 236, "symmetry": "B3u (∥ a)", "relative_intensity": 48, "raman_active": false, "kinetic_energy": "O 80%, Y 20%", "motion": "stretches Y–O"}, {"frequency_cm-1": 253, "symmetry": "Ag", "relative_intensity": null, "raman_active": true, "kinetic_energy": "O 55%, Y 45%", "motion": "stretches Y–O"}, {"frequency_cm-1": 265, "symmetry": "B3g", "relative_intensity": null, "raman_active": true, "kinetic_energy": "O 60%, Y 40%"}, {"frequency_cm-1": 274, "symmetry": "B1u (∥ c)", "relative_intensity": 35, "raman_active": false, "kinetic_energy": "Y 59%, Gd 28%"}, {"frequency_cm-1": 277, "symmetry": "Ag", "relative_intensity": null, "raman_active": true, "kinetic_energy": "O 82%, Y 18%"}, {"frequency_cm-1": 288, "symmetry": "B3u (∥ a)", "relative_intensity": 0, "raman_active": false, "kinetic_energy": "Y 49%, Gd 29%, O 21%"}, {"frequency_cm-1": 290, "symmetry": "B2g", "relative_intensity": null, "raman_active": true, "kinetic_energy": "O 84%, Y 16%", "motion": "stretches Y–O"}, {"frequency_cm-1": 291, "symmetry": "Au", "relative_intensity": null, "raman_active": false, "kinetic_energy": "O 95%", "motion": "stretches Gd–O"}, {"frequency_cm-1": 316, "symmetry": "B2u (∥ b)", "relative_intensity": 100, "raman_active": false, "kinetic_energy": "O 85%", "motion": "stretches Gd–O"}, {"frequency_cm-1": 331, "symmetry": "B1u (∥ c)", "relative_intensity": 21, "raman_active": false, "kinetic_energy": "O 97%"}, {"frequency_cm-1": 340, "symmetry": "B2g", "relative_intensity": null, "raman_active": true, "kinetic_energy": "O 99%"}, {"frequency_cm-1": 352, "symmetry": "B1g", "relative_intensity": null, "raman_active": true, "kinetic_energy": "O 98%", "motion": "stretches Gd–O"}, {"frequency_cm-1": 361, "symmetry": "B3g", "relative_intensity": null, "raman_active": true, "kinetic_energy": "O 100%", "motion": "stretches Gd–O"}, {"frequency_cm-1": 363, "symmetry": "Au", "relative_intensity": null, "raman_active": false, "kinetic_energy": "O 92%", "motion": "stretches Gd–O and Y–O"}, {"frequency_cm-1": 376, "symmetry": "B3u (∥ a)", "relative_intensity": 90, "raman_active": false, "kinetic_energy": "O 93%", "motion": "stretches Y–O"}, {"frequency_cm-1": 389, "symmetry": "B2u (∥ b)", "relative_intensity": 35, "raman_active": false, "kinetic_energy": "O 95%", "motion": "stretches Y–O and Gd–O"}, {"frequency_cm-1": 398, "symmetry": "Ag", "relative_intensity": null, "raman_active": true, "kinetic_energy": "O 99%", "motion": "stretches Y–O"}, {"frequency_cm-1": 400, "symmetry": "B1u (∥ c)", "relative_intensity": 92, "raman_active": false, "kinetic_energy": "O 92%", "motion": "stretches Y–O"}, {"frequency_cm-1": 421, "symmetry": "B2u (∥ b)", "relative_intensity": 0, "raman_active": false, "kinetic_energy": "O 95%", "motion": "stretches Gd–O"}, {"frequency_cm-1": 435, "symmetry": "B3g", "relative_intensity": null, "raman_active": true, "kinetic_energy": "O 98%", "motion": "stretches Y–O"}, {"frequency_cm-1": 439, "symmetry": "B2g", "relative_intensity": null, "raman_active": true, "kinetic_energy": "O 98%", "motion": "stretches Y–O"}, {"frequency_cm-1": 446, "symmetry": "B3u (∥ a)", "relative_intensity": 53, "raman_active": false, "kinetic_energy": "O 97%", "motion": "stretches Gd–O"}, {"frequency_cm-1": 468, "symmetry": "B1u (∥ c)", "relative_intensity": 17, "raman_active": false, "kinetic_energy": "O 98%", "motion": "stretches Gd–O"}, {"frequency_cm-1": 468, "symmetry": "Au", "relative_intensity": null, "raman_active": false, "kinetic_energy": "O 97%", "motion": "stretches Gd–O"}, {"frequency_cm-1": 487, "symmetry": "Ag", "relative_intensity": null, "raman_active": true, "kinetic_energy": "O 100%", "motion": "stretches Gd–O and Y–O"}, {"frequency_cm-1": 488, "symmetry": "B1g", "relative_intensity": null, "raman_active": true, "kinetic_energy": "O 100%", "motion": "stretches Gd–O"}, {"frequency_cm-1": 512, "symmetry": "Ag", "relative_intensity": null, "raman_active": true, "kinetic_energy": "O 99%", "motion": "stretches Gd–O"}, {"frequency_cm-1": 523, "symmetry": "B3u (∥ a)", "relative_intensity": 26, "raman_active": false, "kinetic_energy": "O 94%", "motion": "stretches Y–O"}, {"frequency_cm-1": 536, "symmetry": "B1u (∥ c)", "relative_intensity": 7, "raman_active": false, "kinetic_energy": "O 97%", "motion": "stretches Y–O"}, {"frequency_cm-1": 541, "symmetry": "B2g", "relative_intensity": null, "raman_active": true, "kinetic_energy": "O 99%", "motion": "stretches Y–O"}, {"frequency_cm-1": 546, "symmetry": "B1g", "relative_intensity": null, "raman_active": true, "kinetic_energy": "O 89%", "motion": "stretches Gd–O and Y–O"}, {"frequency_cm-1": 619, "symmetry": "B3g", "relative_intensity": null, "raman_active": true, "kinetic_energy": "O 100%", "motion": "stretches Gd–O"}, {"frequency_cm-1": 635, "symmetry": "B2g", "relative_intensity": null, "raman_active": true, "kinetic_energy": "O 100%", "motion": "stretches Gd–O"}]}}, "ground_state": {"method": "r²SCAN", "program": "dft", "energy_above_hull_meV_per_atom": 132, "magnetic_order": "antiferromagnetic"}, "notes_on_the_results": {"notes": ["The field's k-mesh was a little too coarse. So HSE06's response is corrected by half of the change that PBEsol shows from that mesh to a converged one, since HSE06's electronic permittivity changed by about that share in our tests. Uncorrected, the mean electronic permittivity is 3.89. In our tests HSE06's electronic permittivity was 5% below the measured one in MnO, and 7 to 25% below PBEsol+U's in four oxides.", "The second strongest line, at 400 cm⁻¹, is 92% as strong as the strongest, so a small error could make them change places. No line or strength counts as a value, since the structure is unstable.", "The Born charges, as means over directions and each element's atoms, are 3.75 for Y, 4.01 for Gd and −2.59 for O. A line's dipole needn't follow from the mean Born charges, since their principal values run from −3.23 to −1.93 for O.", "An imaginary frequency means that in r²SCAN the crystal would distort along that vibration. Moving the atoms along the vibration at 111i cm⁻¹ would lower the space group to Pna2_1.", "The remaining notes are on the crystal's structure and ground state.", "Another structure of this formula, one built by analogy with a form of GdErO₃, in space group C2, lies 128 meV per atom below the crystal."]}, "run_times": {"this_property": ["r²SCAN finite-difference Γ-point phonons with their ground state (20 atoms, 36 k-points, spin-polarised): 9.1 min on 16 vCPUs (AMD EPYC).", "r²SCAN single point with Berry-phase polarisation, 18 runs (20 atoms, 48 k-points, spin-polarised): 52 s to 2.8 min each on 16 vCPUs, summing to 27 min.", "HSE06 single point (20 atoms, 8 k-points, spin-polarised): 31 s on 16 vCPUs (AMD EPYC).", "HSE06 DFPT permittivity and Born charges with their ground state (20 atoms, 8 k-points, spin-polarised): 19 min on 16 vCPUs (AMD EPYC).", "PBEsol single point (20 atoms, 36 k-points, spin-polarised): 20 s on 4 vCPUs (AMD EPYC).", "PBEsol single point (20 atoms, 150 k-points, spin-polarised): 18 s on 16 vCPUs (AMD EPYC).", "PBEsol single point with band energies, 2 runs (20 atoms, 150 k-points, spin-polarised): 20 s (bands at 40 k-points) and 29 s (bands at 97 k-points) on 16 vCPUs (AMD EPYC).", "PBEsol DFPT permittivity and Born charges with their ground state, 2 runs (20 atoms, spin-polarised): 48 s (8 k-points) and 3.0 min (36 k-points, 144-point k-mesh for the field's response in a reduced basis) on 16 vCPUs (AMD EPYC).", "Together these used 16 vCPU-hours."]}}